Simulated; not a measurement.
{"formula": "AuIrTe2", "space_group": "R-3m", "property": "phonon spectrum", "method": {"name": "harmonic phonons by finite displacements in r²SCAN+rVV10", "program": "Our DFT code for the forces and phonopy 4.13 for the interpolation, with our own scripts for the force constants and sums", "known_error": "In our tests of r²SCAN, 11 of 136 crystals with a measured structure had an imaginary mode, and in 7 crystals whose lowest mode was at 20i to 73i cm⁻¹, VASP's lay within 9 cm⁻¹ of it."}, "notes": ["The force constants are from frozen waves at 4 distinct wavevectors, on a superlattice that is at least 7 Å across.", "The LO–TO splitting is from Born charges and ε∞ found by perturbation theory in our DFT code with r²SCAN.", "The optical frequencies at Γ are without the shift of the longitudinal modes.", "The zone's boundary is listed only where a wave doubles the cell.", "The dispersion's lines are in the reciprocal axes of the conventional cell, and run from Γ up to the wave that doubles the primitive cell. A point with * is interpolated, which is least sure for the lowest branches, and can make a real mode imaginary. At ζ = 0 the longitudinal modes have their shift for that direction. On a superlattice under 10 Å across, a low mode with * can be off by half or more, as one was in our test of HfVGe.", "A negative frequency is an imaginary one.", "Wavevectors q are in the reciprocal axes of the conventional cell.", "The values leave out spin–orbit coupling.", "The remaining notes are on the crystal's structure and ground state.", "Without spin–orbit coupling, a narrow gap in r²SCAN+rVV10 of a compound of Sb, Te, Hg or Tl can be too wide as well as too narrow.", "With spin–orbit coupling a gap in r²SCAN+rVV10 is usually too narrow, so it needn't be nearer the real one than the gap without."], "caution": "Some of these results are doubtful; see the notes after them.", "values": {"has_imaginary_modes": true, "most_imaginary_frequency_cm-1": -21, "most_imaginary_at": "q = (0, 1/2, 1)", "highest_frequency_cm-1": 228, "optical_frequencies_at_gamma_cm-1": [54, 54, 135, 149, 149, 215, 215, 215, 224], "highest_longitudinal_frequency_at_gamma_cm-1": 226, "frequencies_at_zone_boundary_cm-1": {"q = (0, 1/2, 1)": [-21, 35, 81, 95, 126, 141, 171, 171, 189, 197, 204, 218], "q = (0, 0, 3/2)": [13, 13, 47, 47, 96, 102, 154, 154, 212, 212, 212, 228], "q = (1/2, 0, 1/2)": [23, 41, 86, 92, 105, 147, 171, 181, 186, 198, 198, 214]}, "dispersion_cm-1": {"(ζ, 0, 0)": {"ζ = 0": [0, 0, 0, 54, 57, 135, 149, 149, 215, 215, 217, 224], "ζ = 3/8*": [24, 39, 67, 86, 119, 145, 145, 182, 197, 200, 203, 217], "ζ = 3/4*": [33, 41, 63, 81, 96, 118, 152, 169, 203, 206, 211, 222], "ζ = 9/8*": [32, 36, 48, 59, 73, 120, 151, 159, 210, 211, 212, 226], "ζ = 3/2": [-21, 35, 81, 95, 126, 141, 171, 171, 189, 197, 204, 218]}, "(ζ, ζ, 0)": {"ζ = 0": [0, 0, 0, 54, 57, 135, 149, 149, 215, 215, 217, 224], "ζ = 1/6*": [32, 37, 54, 79, 115, 123, 150, 172, 204, 206, 207, 219], "ζ = 1/4*": [26, 33, 75, 108, 117, 141, 161, 181, 190, 197, 198, 216], "ζ = 1/3*": [22, 27, 87, 109, 137, 137, 173, 179, 183, 186, 200, 215], "ζ = 1/2": [-21, 35, 81, 95, 126, 141, 171, 171, 189, 197, 204, 218]}, "(0, 0, ζ)": {"ζ = 0": [0, 0, 0, 54, 54, 139, 149, 149, 215, 215, 215, 226], "ζ = 3/8*": [5, 5, 27, 53, 53, 136, 150, 150, 214, 214, 215, 227], "ζ = 3/4*": [10, 10, 51, 51, 53, 129, 151, 151, 213, 213, 213, 227], "ζ = 9/8*": [12, 12, 48, 48, 77, 116, 153, 153, 212, 212, 212, 227], "ζ = 3/2": [13, 13, 47, 47, 96, 102, 154, 154, 212, 212, 212, 228]}}, "density_of_states": {"bin_width_cm-1": 20, "percent_of_modes": [3, 13, 4, 5, 8, 8, 5, 10, 9, 12, 20, 3], "percent_imaginary": 0.8}, "mean_frequency_cm-1": null, "zero_point_energy_meV_per_atom": null, "vibrational_entropy_J_per_K_mol_atoms": null, "isochoric_heat_capacity_J_per_K_mol_atoms": null}, "structure": {"cell": {"a": 3.989, "c": 23.327}, "sites": [["Au", "3a", 0, 0, 0], ["Ir", "3b", 0, 0, 0.5], ["Te", "6c", 0, 0, 0.1105]], "relaxed_in": "r²SCAN+rVV10", "starting_structure": "a calculated one from the Alexandria database"}, "ground_state": {"method": "r²SCAN+rVV10", "program": "our DFT code", "energy_above_hull_meV_per_atom": 124, "magnetic_order": "none"}, "notes_on_the_results": {"notes": ["There are imaginary modes at 1 of the 4 wavevectors that were calculated. The lowest calculated mode is 21i cm⁻¹ at q = (0, 1/2, 1). It has 94% of its kinetic energy on Au, and moves the atoms mostly perpendicular to c. Au moves furthest. So the crystal would probably distort at 0 K, unless zero-point motion prevents it. Heat can make such a structure stable, which harmonic phonons can't show.", "The sums over the modes don't count as values, since they need every mode to be real. With every imaginary mode, which is 0.8% of all, taken as a real one of the same size, the sums over the zone give a mean frequency of 134 cm⁻¹, a zero-point energy of 25.0 meV per atom, and at 298 K an entropy of 41.4 and a heat capacity of 23.9 J/(K·mol of atoms).", "The remaining notes are on the crystal's structure and ground state.", "Spin–orbit coupling takes the ground state's density of states at the Fermi level from 0.00 to 0.02 per eV per atom."]}, "run_times": {"this_property": ["Our DFT code, r²SCAN+rVV10 single point (4 atoms, 648 k-points): 13 s on 4 vCPUs (AMD EPYC).", "Our DFT code, r²SCAN+rVV10 single point, 18 runs: from 13 s (4 atoms, 648 k-points) to 27 s (8 atoms, 324 k-points) on 16 vCPUs (AMD EPYC), summing to 5.9 min.", "Our DFT code, r²SCAN DFPT permittivity and Born charges with their ground state (4 atoms, 256 k-points, further k-points of its own for the field's response): 59 s on 4 vCPUs (AMD EPYC).", "phonopy, phonon spectrum and thermal properties from given force constants (4 atoms): 1 s on 4 vCPUs (Intel Xeon).", "phonopy, phonon density of states from given force constants (4 atoms): 1 s on 4 vCPUs (Intel Xeon).", "phonopy, phonon dispersion from given force constants (4 atoms): 1 s on 4 vCPUs (Intel Xeon).", "Together these used 1.7 vCPU-hours."]}}